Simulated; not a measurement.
{"formula": "Sc3Al4", "space_group": "Immm", "property": "magnetic moments under pressure", "method": {"name": "r²SCAN, from cells of slightly less and more volume with the shape and atoms relaxed, at 0 K", "program": "dft", "known_error": "In our tests of r²SCAN on three strongly magnetic metals, the net moment's fall with pressure was within 12% of the measured one in two of them, but three times too small in YFe₂, and in 29 crystals whose d ln m/d ln V was 1 or more, another meta-GGA found no magnetic order in half, and typically differed by a factor of two in the rest."}, "caution": "The crystal's structure or ground state is in some doubt; see the notes after the results.", "structure": {"cell": {"a": 3.259, "b": 4.387, "c": 18.89}, "sites": [["Sc", "2a", 0, 0, 0], ["Sc", "4j", 0.5, 0, 0.3009], ["Al", "4i", 0, 0, 0.4323], ["Al", "4j", 0.5, 0, 0.1424]], "relaxed_in": "r²SCAN", "starting_structure": "a guess, made by putting other elements into a known structure and scaling its cell"}, "values": {"log_moment_slope_with_log_volume": 0.29, "hydrostatic_bulk_modulus_GPa": 81.3}, "ground_state": {"method": "r²SCAN", "program": "dft", "energy_above_hull_meV_per_atom": 35, "magnetic_order": "ferromagnetic", "kind_of_order_is_decided_in_this_method": false}, "notes_on_the_results": {"notes": ["With 2% less and more volume (steps of 0.02 in ln V), and the shape and atoms relaxed, in the same magnetic order, the pressure changes by +1.69 and −1.56 GPa, which is a bulk modulus of 81.3 GPa. Each 1% of volume changes a by 0.48%, b by 0.24% and c by 0.28%.", "The integral of the spin density's size, which is 0.16 μB per atom, changes by −0.61% when squeezed and by +0.53% when stretched, so d ln m/d ln V is 0.29. The net moment changes by −0.005 and +0.004 μB per formula unit.", "The remaining notes are on the crystal's structure and ground state.", "The magnetic order is undecided, since the lowest states are too close to rank with confidence. DFT often gives a metal weak moments that the real one lacks, so this one's may not be real."]}, "run_times": {"this_property": ["r²SCAN relaxation in a fixed cell, 6 runs (7 atoms, 675 k-points, spin-polarised): from 19 s (1 step) to 70 s (3 steps) on 16 vCPUs (Intel Xeon), summing to 3.3 min."]}}